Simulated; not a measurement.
{"formula": "Ag2InAlTe4", "space_group": "I-4", "property": "spin–orbit splittings at the band edges", "method": {"name": "r²SCAN with spin–orbit coupling", "program": "dft", "known_error": "In our tests on 11 semiconductors with no atom heavier than tellurium, r²SCAN's split-off energies were typically 5% under the measured ones (in Carrier and Wei, arXiv:cond-mat/0403409), while its gaps are usually too narrow, and its spin splittings have had only one test against measurement (Sakano et al., arXiv:1205.3005)."}, "notes": ["The bands, and so the gap, were made self-consistent with spin–orbit coupling, with no atom moved.", "Coordinates of k are in the reciprocal axes of the conventional cell.", "The remaining notes are on the crystal's structure and ground state.", "r²SCAN+rVV10 puts Cu's and Ag's filled d levels too high, so such a compound's gap is typically 0.6 to 1.1 eV too narrow, and can close.", "With spin–orbit coupling a gap in r²SCAN+rVV10 is usually too narrow, so it needn't be nearer the real one than the gap without."], "structure": {"cell": {"a": 6.412, "c": 12.382}, "sites": [["Ag", "2a", 0, 0, 0], ["Ag", "2c", 0, 0.5, 0.25], ["In", "2b", 0, 0, 0.5], ["Al", "2d", 0, 0.5, 0.75], ["Te", "8g", 0.2373, 0.2584, 0.8693]], "relaxed_in": "r²SCAN+rVV10", "starting_structure": "a calculated one, made by putting other elements into a structure from the Materials Project or the Crystallography Open Database and relaxing it with the learned potential PET-OMat"}, "values": {"r²SCAN_gap_without_the_coupling_eV": 1.12, "r²SCAN_gap_with_the_coupling_eV": 0.94, "valence_top_at": "near k = (0.01, 0, 0)", "conduction_bottom_at": "Γ", "valence_split_off_energy_eV": 0.64, "valence_spin_splitting_meV": 6, "valence_spin_splitting_coefficient_α_eV_Å": 0.29, "conduction_spin_splitting_meV": 0, "conduction_spin_splitting_coefficient_α_eV_Å": 0.05}, "ground_state": {"method": "r²SCAN+rVV10", "program": "dft", "energy_above_hull_meV_per_atom": 0, "magnetic_order": "none"}, "notes_on_the_results": {"notes": ["Without the coupling, the valence edge at Γ has three levels within 106 meV. With it, the second pair of levels there lies 67 meV lower than the first, and the third 678 meV lower. That fits one threefold level which the crystal field has split, with a split-off energy of 639 meV, though the levels' orbitals weren't examined.", "Without the coupling, the conduction edge isn't a threefold level that lies clear of the other bands, so it gets no split-off energy.", "Spins at the valence edge: the band's two branches lie 6.0 meV apart. The edge lies 0.010 Å⁻¹ from Γ, where time reversal makes them meet, and 1.7 meV higher than the band there. Near Γ they part by 2αk, with a linear coefficient α of 0.29 eV Å across [0 0 1] and next to nothing along it. The spins turn the opposite way to k as k goes round the point, in Dresselhaus's pattern. Their component along any one axis makes up at most 50% of their squared length, with each direction of k weighted by its splitting squared.", "Spins at the conduction edge: the band's two branches lie within 1 meV of each other. Near Γ they part by 2αk, with a linear coefficient α of 0.05 eV Å across [0 0 1] and next to nothing along it. The spins turn the opposite way to k as k goes round the point, in Dresselhaus's pattern. Their component along any one axis makes up at most 50% of their squared length, with each direction of k weighted by its splitting squared."]}, "run_times": {"this_property": ["r²SCAN single point, 2 runs (8 atoms): 9 s (36 k-points) and 9 s (144 k-points) on 4 vCPUs.", "r²SCAN single point with band energies, 2 runs (8 atoms, 36 k-points): 7 s (bands at 3 k-points) and 15 s (bands at 49 k-points) on 4 vCPUs (AMD EPYC).", "r²SCAN+SOC single point with band energies (8 atoms, 36 k-points, with a search for the band edges): 58 s on 16 vCPUs (AMD EPYC).", "Together these used 18 vCPU-minutes."]}}